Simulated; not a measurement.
{"formula": "Ta5B2As", "space_group": "I4/mcm", "property": "orbital make-up of the electronic states", "method": {"name": "r²SCAN, with Löwdin's projections of the states", "program": "our DFT code", "known_error": "In our tests on 61 crystals, our DFT code and VASP agreed within 0.05 eV on a centre and 1 point on a share nine times in ten, but another choice of orbitals often changes a share by 10 to 60% of itself, and typically moves a centre by 0.1 eV, or by 0.3 for an early metal's d and 0.7 for a metal's p."}, "notes": ["Our DFT code projects the states on free atoms' orbitals, made orthogonal by Löwdin's method, and our own script averages over energy, so counts and shares are approximate.", "A shell's centre is the mean energy of the middle 80% of its filled states, over all its element's atoms, and its marks are the means around their 10% and 90% points. Its count includes its share of the bonds, so a formally empty shell has one too.", "Energies are from the Fermi level, and states are counted down to −17 eV. A shell may have gaps between its marks, so its centre is a mean and needn't be a level. Weight in a distant band can pull a mark far out, and the centre too.", "Densities of states are of both spins, and are converged to about 5%, except beside narrow peaks and in dips. Those at the Fermi level are averaged over about 0.1 eV, so beside a steep edge they take in its tail.", "The rest of the states lies in shells that aren't named, such as most elements' outer s, or in no orbital, as between the atoms. Most metals' empty p shells aren't projected on, so their neighbours' counts and shares take in part of that weight.", "These states are calculated without spin–orbit coupling, which would split Ta 5d."], "values": {"filled_shells": {"Ta 5d": {"electrons_per_atom": 4.0, "centre_eV": -3.0, "lower_mark_eV": -7.0, "upper_mark_eV": -1.1}, "B 2p": {"electrons_per_atom": 2.6, "centre_eV": -4.01, "lower_mark_eV": -7.3, "upper_mark_eV": -1.9}, "As 4s": {"electrons_per_atom": 1.4, "centre_eV": -13.35, "lower_mark_eV": -13.8, "upper_mark_eV": -9.3}, "As 4p": {"electrons_per_atom": 3.5, "centre_eV": -5.59, "lower_mark_eV": -7.3, "upper_mark_eV": -3.3}}, "states_at_the_fermi_level_per_eV_per_atom": 0.2, "mean_states_per_eV_per_atom_in_ranges_from_the_fermi_level": {"−1.5 to 0 eV": 0.36, "−0.3 to 0 eV": 0.13, "0 to 0.3 eV": 0.29, "0 to 1.5 eV": 0.39}, "shares_at_the_fermi_level_percent": {"Ta 5d": 86, "B 2p": 7, "As 4p": 1, "the rest": 5}, "states_at_the_fermi_level_per_eV_per_atom_of_its_element": {"Ta 5d": 0.28, "B 2p": 0.055, "As 4s": 0.006, "As 4p": 0.024}}, "structure": {"cell": {"a": 6.234, "c": 11.576}, "sites": [["Ta", "4c", 0, 0, 0], ["Ta", "16l", 0.1649, 0.6649, 0.1386], ["B", "8h", 0.38, 0.88, 0], ["As", "4a", 0, 0, 0.25]], "relaxed_in": "r²SCAN", "starting_structure": "a calculated one, made by putting other elements into a structure from the Materials Project or the Crystallography Open Database and relaxing it with the learned potential PET-OMat"}, "ground_state": {"method": "r²SCAN", "program": "our DFT code", "energy_above_hull_meV_per_atom": 0, "magnetic_order": "none"}, "notes_on_the_results": {"notes": ["Within 1.5 eV of the Fermi level the density of states, per eV and atom and averaged over about 0.1 eV, is highest (0.75) at the lower end of that range. Within 1.5 eV of the Fermi level it is lowest (0.11) at −0.25 eV."]}, "run_times": {"this_property": ["Our DFT code, r²SCAN single point with density of states (16 atoms, 7×7×7 k-mesh, 12×12×12 k-mesh for the density of states): 29 s on 16 vCPUs (AMD EPYC)."]}}